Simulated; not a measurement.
{"formula": "TlBa2TaO6", "space_group": "I4/m", "property": "Bader charges", "method": {"name": "r²SCAN, with Bader's analysis of the density", "program": "our DFT code", "known_error": "In our tests on over 100 crystals, our DFT code's and VASP's mean charges of an element differed by 0.01 e in the median, and by about 0.3 e at most, in perchlorates, where our DFT code's match a calculation with all the electrons."}, "notes": ["A Bader charge is not an oxidation state: in a salt it's usually smaller, and in an alloy it also counts how the atoms share the space.", "Our own script averages the atoms' charges, and gives any maximum of the density on a bond between two like atoms of a non-metal or metalloid to those atoms.", "The values leave out spin–orbit coupling.", "The remaining notes are on the crystal's structure and ground state.", "The gap in r²SCAN is typically 20 to 30% too narrow, by our tests."], "values": {"mean_charges_e": {"Tl": 1.66, "Ba": 1.6, "Ta": 2.98, "O": -1.31}, "mean_basin_volumes_Å3": {"Tl": 14.5, "Ba": 22.6, "Ta": 8.9, "O": 13.5}}, "structure": {"cell": {"a": 5.938, "c": 8.478}, "sites": [["Tl", "2a", 0, 0, 0], ["Ba", "4d", 0, 0.5, 0.25], ["Ta", "2b", 0, 0, 0.5], ["O", "4e", 0, 0, 0.2657], ["O", "8h", 0.235, 0.2958, 0]], "relaxed_in": "r²SCAN", "starting_structure": "a calculated one from the Alexandria database"}, "ground_state": {"method": "r²SCAN", "program": "our DFT code", "energy_above_hull_meV_per_atom": 0, "magnetic_order": "none"}, "run_times": {"this_property": ["Our DFT code, r²SCAN single point with Bader charges (10 atoms, 245 k-points): 11 s on 4 vCPUs (Intel Xeon)."]}}